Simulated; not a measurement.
{"fragment": "Zn(C2H5)2F", "formula": "ZnC4H10F", "face": "Pt(111)", "about": "Part of a network of reactions for the thermal atomic layer deposition of Pt on itself. The slab was cut from the crystal at rev-vdW-DF2's lattice (a = 3.954 Å), and is 6.8 Å thick, with its lowest 50% of atoms held. In rev-vdW-DF2's tests of this slab with Cl, CO and an adatom, a finer k-mesh than the energies' moved an energy of adsorption by up to 0.02 eV (1.5%), a wider cell (where the site was the same) by 0.03 eV (1.7%), and more held layers by 0.04 eV (2.7%), where the percentages are of those energies' mean size.", "method": "Plane-wave PAW DFT. rev-vdW-DF2 made the structures and vibrations, from starts that learned potentials proposed, and r²SCAN+rVV10, optB88-vdW and RPBE are single points on those structures. optB88-vdW is close kin to rev-vdW-DF2, so their agreement shows little, and RPBE has no dispersion, so it binds large fragments too weakly. A star marks what is adsorbed. Each fragment is alone in its cell on a clean face, where a film that grows is crowded and rough. Energies are electronic, with no zero-point energy unless they say so. The slab is Pt76, with its lowest 38 atoms held, in a cell of 1.29 nm² by 25 Å, with a dipole correction. Its k-mesh is 2×2 shifted for structures and 3×3 shifted for energies, which are extrapolated from a Gaussian smearing of 0.2 eV. Each energy had a search for lower electronic states. rev-vdW-DF2's also tested for a magnet, and the other methods have spin only where it found one. Free molecules and solids were relaxed in rev-vdW-DF2 too, in cells and meshes of their own, and each method has one cutoff for them and the slab. Atoms count as bonded within 1.22 times the sum of their covalent radii plus 0.1 Å, and hollows of different stacking aren't told apart. Wavenumbers are with the slab held still, so by the reduced mass the stretch of a bond to one of its atoms is too low, by up to about half where that atom is much the lighter.", "search": "The learned potential PET-MAD relaxed 112 starts, which were made by docking it at random sites. Another learned potential relaxed 144 more starts. DFT relaxed 2 of the proposed structures.", "known_errors": ["Against 9 binding energies of H, O and small molecules on Ru, Rh and Ir, derived from measurements, the mean absolute error was 0.33 eV (29% of the mean size) in rev-vdW-DF2, 0.49 (43%) in r²SCAN+rVV10, 0.33 (29%) in optB88-vdW and 0.29 (25%) in RPBE. In rev-vdW-DF2, all of them were too strong. RPBE's error is mostly that of NH₃ and two alkanes, which it binds too weakly or not at all. In rev-vdW-DF2, 7 differences between them of over 0.2 eV (0.61 on average) were 25% off, and 100% had the right sign. So rev-vdW-DF2 missed our pass mark (0.2 eV and 25%, with differences under 50% off and 85% right in sign). Trends between faces are barely tested. No measured case had a halogen, a precursor or a large ligand, or was on Mo or a compound.", "In all 26 whole reactions that were checked against tabulated enthalpies (of metal halides, carbonyls and RuO₄), all four methods put the way from the gaseous precursor to the film too far uphill, by a mean 1.6 to 1.9 eV a molecule (47% to 57% of the mean size). Their spread doesn't show this error, and how it's shared among the steps is unknown.", "A random 75 early fragments were searched again, about three times as hard and from another seed. In rev-vdW-DF2 that found a state over 0.1 eV lower (3% of a mean formation energy) in 6 of them, by at most 0.8 eV. The larger ones among them had had about 50 to 65 starts on PET-MAD, where later ones have 112."], "first_starts_that_became_something_else_on_PET-MAD": {"Zn(C2H5)F* + C2H5*": 100, "ZnF* + 2 C2H5*": 11, "Zn(C2H5)F* + C2H4* + H*": 1}, "outcome": "No minimum was found in which it stays whole. In rev-vdW-DF2 the lowest of its starts relaxed to ZnF* + 2 C2H5*.", "run_times": ["a search for a fragment's poses with the learned potential PET-MAD (92 atoms): 1,034 s on 16 vCPUs (Intel Xeon).", "relaxations with a learned potential, and not DFT (92 atoms): 35 s on one shared H100.", "rev-vdW-DF2 relaxation of a slab, 3 runs (76 to 92 atoms): 85 to 429 s each on 16 vCPUs (AMD EPYC, Intel Xeon).", "rev-vdW-DF2 single point on a slab, with a search for lower electronic states, 2 runs (76 atoms): 26 to 482 s each on 16 vCPUs (AMD EPYC).", "r²SCAN+rVV10 single point on a slab, with a search for lower electronic states (76 atoms): 201 s on 16 vCPUs (AMD EPYC).", "optB88-vdW single point on a slab, with a search for lower electronic states (76 atoms): 106 s on 16 vCPUs (AMD EPYC).", "RPBE single point on a slab, with a search for lower electronic states (76 atoms): 88 s on 16 vCPUs (Intel Xeon)."]}